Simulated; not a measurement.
{"formula": "Ca3Au4Ga7", "space_group": "C2/m", "property": "orbital make-up of the electronic states", "method": {"name": "r²SCAN, with Löwdin's projections of the states", "program": "our DFT code", "known_error": "In our tests on 61 crystals, our DFT code and VASP agreed within 0.05 eV on a centre and 1 point on a share nine times in ten, but another choice of orbitals often changes a share by 10 to 60% of itself, and typically moves a centre by 0.1 eV, or by 0.3 for an early metal's d and 0.7 for a metal's p."}, "notes": ["Our DFT code projects the states on free atoms' orbitals, made orthogonal by Löwdin's method, and our own script averages over energy, so counts and shares are approximate.", "A shell's centre is the mean energy of the middle 80% of its filled states, over all its element's atoms, and its marks are the means around their 10% and 90% points. Its count includes its share of the bonds, so a formally empty shell has one too.", "Energies are from the Fermi level, and states are counted down to −12 eV, or −17 for Ga 4s and Ga 4p. A shell may have gaps between its marks, so its centre is a mean and needn't be a level. Weight in a distant band can pull a mark far out, and the centre too.", "Densities of states are of both spins, and are converged to about 5%, except beside narrow peaks and in dips. Those at the Fermi level are averaged over about 0.1 eV, so beside a steep edge they take in its tail.", "The rest of the states lies in shells that aren't named, such as most elements' outer s, or in no orbital, as between the atoms. Most metals' empty p shells aren't projected on, so their neighbours' counts and shares take in part of that weight.", "The empty d shell of Ca is projected on for the shares, and not for the counts.", "The d shell of Ca is wide enough to take in part of the neighbours' states, so its weight at the Fermi level can be too high.", "These states are calculated without spin–orbit coupling, which would split Au 5d."], "values": {"filled_shells": {"Au 5d": {"electrons_per_atom": 9.6, "centre_eV": -5.32, "lower_mark_eV": -6.4, "upper_mark_eV": -4.0}, "Ga 4s": {"electrons_per_atom": 1.3, "centre_eV": -6.37, "lower_mark_eV": -9.6, "upper_mark_eV": -1.7}, "Ga 4p": {"electrons_per_atom": 2.4, "centre_eV": -3.35, "lower_mark_eV": -7.7, "upper_mark_eV": -0.5}}, "states_at_the_fermi_level_per_eV_per_atom": 0.33, "mean_states_per_eV_per_atom_in_ranges_from_the_fermi_level": {"−1.5 to 0 eV": 0.37, "−0.3 to 0 eV": 0.36, "0 to 0.3 eV": 0.37, "0 to 1.5 eV": 0.35}, "shares_at_the_fermi_level_percent": {"Ga 4p": 52, "Ca 3d": 22, "Ga 4s": 9, "Au 5d": 6, "the rest": 10}, "states_at_the_fermi_level_per_eV_per_atom_of_its_element": {"Ca 3d": 0.35, "Au 5d": 0.074, "Ga 4s": 0.06, "Ga 4p": 0.34}}, "structure": {"cell": {"a": 15.994, "b": 4.41, "c": 9.5, "beta": 125.17}, "sites": [["Ca", "2a", 0, 0, 0], ["Ca", "4i", 0.3031, 0, 0.3028], ["Au", "4i", 0.1296, 0, 0.8551], ["Au", "4i", 0.3435, 0, 0.7119], ["Ga", "2c", 0, 0, 0.5], ["Ga", "4i", 0.1457, 0, 0.4251], ["Ga", "4i", 0.3281, 0, 0.9685], ["Ga", "4i", 0.4968, 0, 0.2961]], "relaxed_in": "r²SCAN", "starting_structure": "a calculated one from the Alexandria database"}, "ground_state": {"method": "r²SCAN", "program": "our DFT code", "energy_above_hull_meV_per_atom": 23, "magnetic_order": "none"}, "notes_on_the_results": {"notes": ["Within 1.5 eV of the Fermi level the density of states, per eV and atom and averaged over about 0.1 eV, is highest (0.42) at the lower end of that range. Within 1.5 eV of the Fermi level it is lowest (0.31) at +0.55 eV."]}, "run_times": {"this_property": ["Our DFT code, r²SCAN single point with density of states, 2 runs (14 atoms, 9×9×9 k-mesh, 17×17×17 k-mesh for the density of states): 3.4 to 3.7 min each on 16 vCPUs (AMD EPYC).", "Of these, the runs added for the analysis of the shells (methods run: r²SCAN) used 59 vCPU-minutes.", "Of these, the runs added for the analysis of the Fermi level (methods run: r²SCAN) used 54 vCPU-minutes.", "A calculation may also rest on runs that weren't added for it."]}}